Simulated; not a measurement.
{"material": "amorphous Si₀.₈Zr₀.₂O₁.₄₅N₀.₃₆ on GaN", "family": "amorphous insulators on GaN and silicon carbide", "design": {"channel": "GaN", "host": "Si", "guest": "Zr", "share": 0.2, "nitrogen": 0.2}, "what": "one cell of amorphous Si₀.₈Zr₀.₂O₁.₄₅N₀.₃₆", "formula": "Zr8N14O59Si32", "method": "Quenched from the melt with the learned potential PET-MAD, which also gave the vibrations, and relaxed with its cell in r²SCAN (our DFT code). The gap with vibrations is from one snapshot, so its difference from the gap at rest is noisy. A gap is at Γ. It passes over one filled level for every 20 anions, and up to as many empty ones that are spread over fewer than ten atoms. The optical permittivity is from r²SCAN in VASP.", "check_against_measurements": {"summary": "Barriers for holes were compared with 18 photoemission values from three groups, mostly of simple oxides on GaN. A change of insulator within one group's values was 0.63 eV off, against 1.03 eV for predicting no change, but among the metal oxides alone it was hardly better than predicting no change. Barriers for electrons failed the same check (1.6 eV off, no better than no change), and oxynitrides, the interface's own dipole and the other properties are unchecked.", "properties": {"barrier for holes": {"bar": "missed, with an error in a change of 0.63 eV, where 0.5 was allowed and predicting no change gives 1.03", "least_change_taken_as_resolved": "0.65 eV"}}, "failed": {"barrier for electrons": "an error in a change of 1.63 eV, against a bar of 0.50 and 1.60 for predicting no change"}}, "known_limit": "Against 12 measured cases on GaN and SiC, ten of this method's conduction edges were within about 0.8 eV, as often high as low. MgO's was about 3 eV too low, and that of an oxide of Al and Ti 1.5 eV too high. So a change in the barrier for electrons between insulators was no better than predicting none.", "caveats": ["By our own rule, a cell is partly crystallised if its cations' strongest Bragg peak is over half a perfect crystal's. Glassy ones have 0.15 to 0.4 of it, and some lie between.", "The hybrid's gaps of these glasses can miss those of real films by about 2 eV either way. Silica's is 9.9 eV against a measured 8.9 (Afanas'ev and Stesmans, 2000), and MgO's barriers on GaN are 2.3 eV for holes and 0.1 for electrons, against a measured 1.2 and 2.8 (Supardan and colleagues, 2019)."], "quench_ps": 13.8, "partly_crystallised": false, "density_g_cm3": 3.005, "optical_permittivity_zz": 2.949, "gap_ev": {"r2scan": 4.242, "hse06": 5.247, "dielectric_dependent_pbe0": 6.324, "dielectric_dependent_pbe0_with_vibrations": 6.088}, "cations": {"Si": {"anions_around": 4.0, "median_bond_angstrom": 1.636}, "Zr": {"anions_around": 5.5, "median_bond_angstrom": 2.126}}, "largest_force_left_ev_angstrom": 0.022, "structure_from_learned_potential": {"lattice_angstrom": [[11.535, 0.0, 0.0], [0.0, 11.535, 0.0], [0.0, 0.0, 11.535]], "sites_fractional": [["O", 0.1358, 0.9437, 0.7868], ["O", 0.6974, 0.22, 0.1309], ["O", 0.581, 0.0321, 0.1967], ["Si", 0.7705, 0.2792, 0.5628], ["O", 0.4475, 0.5753, 0.9657], ["Zr", 0.0479, 0.1581, 0.2803], ["Si", 0.6851, 0.9463, 0.5568], ["O", 0.029, 0.8983, 0.4742], ["Zr", 0.3219, 0.288, 0.1937], ["O", 0.9336, 0.2911, 0.2726], ["O", 0.3695, 0.8575, 0.3964], ["O", 0.7185, 0.6732, 0.7787], ["N", 0.4871, 0.34, 0.9253], ["N", 0.5062, 0.8228, 0.1893], ["O", 0.6602, 0.4441, 0.779], ["Si", 0.326, 0.6448, 0.9454], ["Si", 0.1408, 0.5084, 0.8069], ["Zr", 0.8565, 0.1441, 0.0284], ["O", 0.7163, 0.1822, 0.478], ["Si", 0.9266, 0.4232, 0.2309], ["O", 0.3614, 0.4239, 0.1068], ["Si", 0.7111, 0.119, 0.7644], ["Si", 0.1891, 0.2753, 0.7065], ["Si", 0.6472, 0.7861, 0.1425], ["O", 0.0129, 0.6712, 0.4694], ["N", 0.7082, 0.9906, 0.6948], ["O", 0.9573, 0.9973, 0.6668], ["O", 0.4257, 0.7594, 0.5939], ["Si", 0.4431, 0.7659, 0.3129], ["O", 0.12, 0.9948, 0.2806], ["N", 0.1196, 0.2302, 0.4269], ["O", 0.6836, 0.3847, 0.5411], ["Si", 0.7291, 0.3603, 0.0855], ["O", 0.299, 0.3504, 0.3489], ["N", 0.164, 0.2168, 0.1596], ["O", 0.942, 0.5251, 0.3326], ["Zr", 0.4466, 0.1568, 0.9274], ["O", 0.7774, 0.0852, 0.8915], ["Si", 0.7044, 0.5571, 0.7007], ["N", 0.5868, 0.1909, 0.8014], ["O", 0.7851, 0.2213, 0.6892], ["Si", 0.0046, 0.8956, 0.7549], ["N", 0.4714, 0.9853, 0.0006], ["O", 0.6456, 0.813, 0.5745], ["O", 0.1161, 0.4509, 0.466], ["Si", 0.6647, 0.5192, 0.2148], ["Si", 0.2512, 0.0051, 0.731], ["Si", 0.5798, 0.1508, 0.4566], ["Si", 0.0123, 0.6473, 0.3235], ["N", 0.273, 0.3249, 0.5875], ["O", 0.1618, 0.0024, 0.0575], ["O", 0.2768, 0.1798, 0.965], ["Si", 0.4201, 0.3295, 0.5775], ["O", 0.9029, 0.3253, 0.5226], ["Si", 0.2066, 0.3455, 0.4546], ["Si", 0.5518, 0.717, 0.543], ["O", 0.9043, 0.8658, 0.8441], ["N", 0.8375, 0.3183, 0.992], ["O", 0.5815, 0.0123, 0.4792], ["O", 0.6635, 0.6536, 0.183], ["O", 0.9505, 0.7583, 0.2707], ["O", 0.5357, 0.7095, 0.4018], ["O", 0.3555, 0.6646, 0.2681], ["O", 0.9485, 0.1114, 0.4759], ["Si", 0.2392, 0.6803, 0.191], ["Si", 0.5798, 0.1698, 0.1955], ["O", 0.0199, 0.4397, 0.1266], ["O", 0.7355, 0.861, 0.2238], ["O", 0.4663, 0.2049, 0.1199], ["O", 0.6271, 0.4995, 0.3486], ["O", 0.4652, 0.4262, 0.4848], ["Zr", 0.8722, 0.911, 0.2942], ["O", 0.5543, 0.2078, 0.3277], ["Si", 0.9285, 0.983, 0.5323], ["O", 0.0292, 0.7826, 0.6696], ["Zr", 0.7194, 0.8335, 0.8367], ["O", 0.1354, 0.6228, 0.266], ["O", 0.2506, 0.592, 0.8387], ["Zr", 0.0133, 0.3759, 0.9679], ["O", 0.031, 0.1776, 0.9774], ["O", 0.0331, 0.5282, 0.898], ["O", 0.9022, 0.0574, 0.1889], ["O", 0.6848, 0.8119, 0.0105], ["Si", 0.563, 0.3401, 0.8001], ["O", 0.287, 0.9502, 0.6046], ["N", 0.1603, 0.3622, 0.8222], ["Si", 0.4736, 0.447, 0.0219], ["N", 0.5999, 0.4394, 0.1028], ["Si", 0.47, 0.9591, 0.1435], ["O", 0.2125, 0.8158, 0.1761], ["O", 0.3441, 0.0005, 0.1999], ["O", 0.4664, 0.3677, 0.7013], ["O", 0.2474, 0.6294, 0.062], ["O", 0.241, 0.1448, 0.73], ["Si", 0.4373, 0.8907, 0.8921], ["Si", 0.595, 0.4785, 0.4838], ["Si", 0.0752, 0.7814, 0.5386], ["Si", 0.1609, 0.1409, 0.0318], ["O", 0.3638, 0.9888, 0.8148], ["Si", 0.3269, 0.8364, 0.5302], ["O", 0.4821, 0.2075, 0.5385], ["N", 0.6083, 0.5873, 0.5842], ["O", 0.8322, 0.53, 0.6439], ["O", 0.3537, 0.7814, 0.9245], ["O", 0.2099, 0.7583, 0.5218], ["O", 0.5472, 0.849, 0.8207], ["Zr", 0.9807, 0.5088, 0.5589], ["Si", 0.013, 0.2277, 0.5237], ["O", 0.0897, 0.5413, 0.6794], ["N", 0.8075, 0.9364, 0.4677], ["Si", 0.2098, 0.9535, 0.1826], ["N", 0.7904, 0.4476, 0.1872], ["O", 0.0582, 0.2462, 0.6535]]}, "structure_after_r2scan": {"lattice_angstrom": [[11.43, 0.016, 0.375], [0.016, 11.693, 0.037], [0.375, 0.037, 11.46]], "sites_fractional": [["O", 0.1276, 0.9386, 0.7942], ["O", 0.6927, 0.2252, 0.1277], ["O", 0.5749, 0.0346, 0.1889], ["Si", 0.7729, 0.2813, 0.5568], ["O", 0.4533, 0.5738, 0.9554], ["Zr", 0.0338, 0.1618, 0.2846], ["Si", 0.6897, 0.9463, 0.5536], ["O", 0.0411, 0.8929, 0.4788], ["Zr", 0.3126, 0.293, 0.1856], ["O", 0.9259, 0.2964, 0.2865], ["O", 0.3705, 0.8604, 0.4017], ["O", 0.7107, 0.6707, 0.7757], ["N", 0.4958, 0.3379, 0.9338], ["N", 0.5091, 0.8272, 0.1909], ["O", 0.6548, 0.4425, 0.7698], ["Si", 0.3301, 0.6424, 0.9414], ["Si", 0.1467, 0.5083, 0.8054], ["Zr", 0.8556, 0.1447, 0.0203], ["O", 0.7229, 0.1853, 0.4728], ["Si", 0.9245, 0.425, 0.237], ["O", 0.3621, 0.4321, 0.1093], ["Si", 0.7106, 0.1184, 0.7594], ["Si", 0.1858, 0.2707, 0.7088], ["Si", 0.6519, 0.791, 0.1409], ["O", 0.0151, 0.6684, 0.4742], ["N", 0.7118, 0.9905, 0.6907], ["O", 0.9583, 0.9906, 0.6672], ["O", 0.4271, 0.7624, 0.5994], ["Si", 0.4429, 0.7684, 0.3156], ["O", 0.0897, 0.9885, 0.2691], ["N", 0.1239, 0.226, 0.4248], ["O", 0.6895, 0.3879, 0.5328], ["Si", 0.7317, 0.3635, 0.0857], ["O", 0.3135, 0.3408, 0.3462], ["N", 0.1542, 0.2142, 0.1603], ["O", 0.9375, 0.5253, 0.3395], ["Zr", 0.4505, 0.1571, 0.9317], ["O", 0.7739, 0.0922, 0.8856], ["Si", 0.7009, 0.558, 0.6957], ["N", 0.5824, 0.1899, 0.7946], ["O", 0.7844, 0.2217, 0.6828], ["Si", 0.9996, 0.8921, 0.7582], ["N", 0.4636, 0.9848, 0.0003], ["O", 0.6498, 0.8135, 0.5689], ["O", 0.1256, 0.445, 0.4608], ["Si", 0.6669, 0.5262, 0.2104], ["Si", 0.2447, 0.0027, 0.737], ["Si", 0.5864, 0.1504, 0.4592], ["Si", 0.0085, 0.6465, 0.3283], ["N", 0.2729, 0.3163, 0.5861], ["O", 0.1679, 0.0049, 0.0519], ["O", 0.2795, 0.1902, 0.9657], ["Si", 0.4207, 0.3265, 0.5835], ["O", 0.9098, 0.325, 0.5235], ["Si", 0.2133, 0.337, 0.4525], ["Si", 0.5545, 0.7193, 0.5411], ["O", 0.8947, 0.866, 0.8514], ["N", 0.8434, 0.3185, 0.9901], ["O", 0.5883, 0.0135, 0.4802], ["O", 0.6707, 0.6596, 0.1799], ["O", 0.9473, 0.7547, 0.2757], ["O", 0.5357, 0.7121, 0.4005], ["O", 0.3534, 0.673, 0.2696], ["O", 0.9521, 0.1101, 0.4847], ["Si", 0.2401, 0.6836, 0.1919], ["Si", 0.575, 0.1701, 0.1969], ["O", 0.0263, 0.4358, 0.1325], ["O", 0.7436, 0.8662, 0.2127], ["O", 0.4609, 0.2058, 0.1269], ["O", 0.6236, 0.5066, 0.346], ["O", 0.4678, 0.4249, 0.4923], ["Zr", 0.8802, 0.9132, 0.2831], ["O", 0.5583, 0.2029, 0.3317], ["Si", 0.9353, 0.9784, 0.5315], ["O", 0.0239, 0.7777, 0.6761], ["Zr", 0.714, 0.8309, 0.8298], ["O", 0.1354, 0.6216, 0.2691], ["O", 0.257, 0.5892, 0.8373], ["Zr", 0.0185, 0.3767, 0.9707], ["O", 0.0349, 0.1771, 0.9718], ["O", 0.0369, 0.5289, 0.9027], ["O", 0.8952, 0.0692, 0.1828], ["O", 0.6807, 0.8147, 0.0042], ["Si", 0.5596, 0.3382, 0.798], ["O", 0.283, 0.9481, 0.6092], ["N", 0.1616, 0.3629, 0.8214], ["Si", 0.4796, 0.4514, 0.0214], ["N", 0.6049, 0.4491, 0.0993], ["Si", 0.4645, 0.9589, 0.1444], ["O", 0.2049, 0.8155, 0.1739], ["O", 0.333, 0.9948, 0.2056], ["O", 0.455, 0.3627, 0.7109], ["O", 0.2522, 0.6288, 0.0643], ["O", 0.2291, 0.1397, 0.7356], ["Si", 0.4303, 0.8924, 0.892], ["Si", 0.597, 0.48, 0.483], ["Si", 0.0769, 0.7754, 0.5433], ["Si", 0.1594, 0.1425, 0.0308], ["O", 0.3547, 0.9866, 0.8181], ["Si", 0.3269, 0.8346, 0.5375], ["O", 0.4891, 0.2074, 0.5479], ["N", 0.6093, 0.5895, 0.5806], ["O", 0.8335, 0.5306, 0.6403], ["O", 0.3518, 0.779, 0.9232], ["O", 0.214, 0.7512, 0.531], ["O", 0.5438, 0.8544, 0.8152], ["Zr", 0.9898, 0.5036, 0.5612], ["Si", 0.0162, 0.2249, 0.5296], ["O", 0.0971, 0.539, 0.6787], ["N", 0.8177, 0.9372, 0.4611], ["Si", 0.1995, 0.9517, 0.1793], ["N", 0.7919, 0.4489, 0.1864], ["O", 0.0546, 0.2475, 0.6589]]}, "run_times": ["r²SCAN and HSE06 on the channel's crystal in our DFT code (4 atoms): 11 s on 16 vCPUs (Intel Xeon).", "melt, quench and vibrations of the glass with PET-MAD, 6 runs (113 atoms): 1,919 to 2,531 s each on 4 vCPUs (AMD EPYC).", "r²SCAN relaxation of the glass in our DFT code, 6 runs (113 atoms): 293 to 877 s each on 16 vCPUs (Intel Xeon).", "levels of the glass in our DFT code, once with HSE06 and twice with dielectric-dependent PBE0, 6 runs (113 atoms): 265 to 465 s each on 16 vCPUs (Intel Xeon).", "melt and quench of the insulator on the channel with PET-MAD, 10 runs (303 atoms): 1,390 to 2,240 s each on 16 vCPUs (AMD EPYC).", "r²SCAN relaxation of the stack in our DFT code, 10 runs (393 atoms): 470 to 1,534 s each on 16 vCPUs (Intel Xeon)."]}